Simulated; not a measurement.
{"formula": "Ba4SeS3", "space_group": "Cmmm", "property": "point defect", "of": {"defect": "interstitial S"}, "method": {"name": "r²SCAN+rVV10 supercell at one k-point, searched from several starting structures in PBEsol, corrected for its size, and set against HSE06's band edges", "program": "VASP 6.6.1, with our DFT code for the band edges and the permittivity, and pydefect 0.10.1 for the correction"}, "notes": ["Charges from +2 to −2 were calculated, in a supercell of 48 atoms whose images lie 12.1 Å apart. There, at one mean-value k-point, away from Γ, VASP relaxed 18 defect structures with PBEsol, and then, with r²SCAN+rVV10, the best at each charge that the defect held. A relaxation stops, often at its first step in the second functional, once it is predicted to gain under 4 meV more in the first or 8 meV in the second, and that gain is counted. One that runs out of steps may have up to 50 meV left. The size correction (after Kumagai and Oba) uses a static permittivity of 12.7.", "The remaining notes are on the crystal's structure and ground state.", "The gap in r²SCAN+rVV10 is typically 20 to 30% too narrow, by our tests."], "caution": "Some of these results are doubtful; see the notes after them.", "values": {"host_band_gap_eV": 2.99, "stable_charges": [2, 1, 0, -2], "transition_levels": [{"charges": "+2/+1", "above_valence_band_eV": 0.35, "below_conduction_band_eV": 2.64}, {"charges": "+1/0", "above_valence_band_eV": 0.76, "below_conduction_band_eV": 2.23}, {"charges": "0/-2", "above_valence_band_eV": 2.49, "below_conduction_band_eV": 0.5}], "formation_energy_with_fermi_level_at_valence_band_top_eV": {"+2": 0.22, "+1": 0.57, "0": 1.33, "-1": 4.08, "-2": 6.32}, "formation_energy_with_fermi_level_in_mid_gap_eV": 1.33, "growth_for_these_energies": {"favours_the_defect": "most", "chemical_potentials_from_elements_at_0_K_eV": {"S": -0.24}, "in_equilibrium_with": ["the phases into which the crystal would decompose, in its place", "solid BaS from the Materials Project", "solid BaSe from the Materials Project", "solid BaSe₃ from the Materials Project"]}, "opposite_growth": {"chemical_potentials_from_elements_at_0_K_eV": {"S": -4.9}, "in_equilibrium_with": ["the phases into which the crystal would decompose, in its place", "elemental Ba", "solid BaS from the Materials Project"], "adds_to_formation_energy_eV": 4.65}, "unpaired_electrons": {"+2": 0, "+1": 1, "0": 0, "-2": 0}, "capture_of_a_carrier": {"charge_before": 1, "captures": "electron", "zero_phonon_line_eV": 2.23, "relaxation_energy_eV": 0.58, "mean_phonon_energy_meV": null, "huang_rhys_factor": null, "classical_barrier_to_nonradiative_capture_eV": null, "emission_peak_if_radiative_eV": 1.65, "emission_width_at_300_K_eV": 0.42}}, "structure": {"cell": {"a": 9.118, "b": 12.894, "c": 4.558}, "sites": [["Ba", "4g", 0.2446, 0, 0], ["Ba", "4j", 0, 0.2473, 0.5], ["Se", "2c", 0.5, 0, 0.5], ["S", "2d", 0, 0, 0.5], ["S", "4e", 0.25, 0.25, 0]], "relaxed_in": "r²SCAN+rVV10", "starting_structure": "a calculated one from the Alexandria database"}, "ground_state": {"method": "r²SCAN+rVV10", "program": "our DFT code", "energy_above_hull_meV_per_atom": 5, "magnetic_order": "none"}, "notes_on_the_results": {"notes": ["Aligned by the mean electrostatic potential, HSE06's valence-band top lies 0.37 eV below r²SCAN+rVV10's, and its conduction-band bottom 0.29 eV above r²SCAN+rVV10's, whose gap is 2.33 eV with the supercell's settings. Unless it is said below, a deep level stays put while those edges move, so its depth changes by that edge's shift.", "The level (0/−2) takes more than one electron at once (negative U), and there the charge −1 lies 0.25 eV higher.", "At a charge of −2, it has 4 Ba at 2.82 Å and 4 S at 3.24 Å. At a charge of 0, it has 1 S at 2.07 Å, and one S atom has moved 0.8 Å away from it. At a charge of +1, with one unpaired electron and 74% of the atoms' spin on one S and two Se, it has 1 S at 2.06 Å. At a charge of +2, it has 1 S at 2.14 Å and 2 Se at 2.59 to 2.62 Å, and one Ba atom has moved 0.7 Å away from it.", "These energies put the crystal 5 meV per atom above its competing phases of other formulas, which is within the functional's error, so it is taken as level with them, which narrows the chemical potentials' range or fixes them. From its element at 0 K, whatever else that would form, it costs 0.25 eV less.", "At a charge of +1 the defect can capture an electron from the conduction-band bottom, which frees 2.23 eV. The atoms then rearrange, by 35.9 amu^½ Å in mass-weighted distance, and give 0.58 eV to phonons, so the emission peaks at 1.65 eV. Of that relaxation, 0.24 eV is the correction for the cell's size, mostly for the ions' polarisation beyond it. The motion and its forces are only those within the cell. An atom moves by 1.5 Å or more, so that distance is too long if a like site lies nearer. By the forces that set off that motion, the phonons' mean energy is 21 meV, and so the Huang–Rhys factor is 27. That makes the band 0.26 eV wide at half its height in the cold, and 0.42 eV at 300 K. The two states' parabolas cross 1.2 eV up, which is the classical barrier to capture without light. Any error in HSE06's gap passes into these energies. One pair of parabolas doesn't describe so long a move, so the phonons' energy, the Huang–Rhys factor and the barrier can't be trusted. In our tests in GaN, this method's emission peaks were 0.15 to 0.9 eV too low.", "The level (+2/+1) lies inside r²SCAN's own valence band, and would leave the gap if it moved with that edge to HSE06's. Each charge's spin was chosen at a k-point that splits degenerate levels, and in PBEsol unless another came close there, so a higher one may be the true one. Only its likeliest places were calculated, so a lower one may have been missed. Only the nearest neighbours are listed, so longer bonds may be left out. HSE06 often makes so wide a gap too narrow, by a few tenths of an eV or, in the widest, by over 2 eV, so levels may lie further from one edge or both than is given, and one just inside the true gap may be missed. The edges' error also passes into the formation energies of charged states, and of those with a shallow or localised carrier."], "on_the_method": {"known_error": "This sort of defect wasn't checked systematically, but donors' levels deeper than 0.1 eV were 0.4 eV from measured ones on average, and anion vacancies' 0.6 eV; formation energies were 0.5 eV off for Schottky and Frenkel pairs, nearly all in halides, and a like calculation of neutral oxygen vacancies was 0.8 eV off."}}, "run_times": {"this_property": ["Our DFT code, r²SCAN single point, 2 runs (8 atoms): 7 s (32 k-points) and 11 s (128 k-points) on 4 vCPUs (AMD EPYC).", "Our DFT code, r²SCAN single point with band energies, 2 runs (8 atoms, 32 k-points): 9 s (bands at 15 k-points) and 15 s (bands at 63 k-points) on 4 vCPUs (AMD EPYC).", "Our DFT code, HSE06 single point with band energies (8 atoms, 45 k-points, bands at 3 k-points): 53 s on 16 vCPUs (Intel Xeon).", "Our DFT code, r²SCAN single point with band energies (8 atoms, 105 k-points, bands at 4 k-points): 14 s on 4 vCPUs (Intel Xeon).", "Our DFT code, r²SCAN DFPT Γ-point phonons, permittivity and Born charges with their ground state (8 atoms, 54 k-points, further k-points of its own for the field's response): 37 s on 16 vCPUs (Intel Xeon).", "pydefect, finite-size charge corrections, 19 runs: 1 to 4 s each on 4 vCPUs, summing to 40 s.", "Its runs, timed or not, include those on the perfect crystal, and any on an element, but not those behind its hull of competing phases."]}}